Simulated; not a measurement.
{"formula": "SrMgF4", "space_group": "P2_1/c", "property": "lattice thermal conductivity", "of": {"temperature_K": 300}, "method": {"name": "harmonic phonons by finite displacements in r²SCAN", "program": "Our DFT code for the forces and phonopy 4.13 for the interpolation, with our own scripts for the force constants and sums", "known_error": "In our tests of r²SCAN, 11 of 136 crystals with a measured structure had an imaginary mode, and in 7 crystals whose lowest mode was at 20i to 73i cm⁻¹, VASP's lay within 9 cm⁻¹ of it."}, "notes": ["Wavevectors q are in the reciprocal axes of the conventional cell.", "The remaining notes are on the crystal's structure and ground state.", "The gap of a halide in r²SCAN is typically 25 to 35% too narrow, by our tests."], "caution": "The crystal's structure or ground state is in some doubt; see the notes after the results.", "structure": {"cell": {"a": 7.536, "b": 5.562, "c": 7.862, "beta": 101.84}, "sites": [["Sr", "4e", 0.1764, 0.2284, 0.4089], ["Mg", "4e", 0.3339, 0.7269, 0.2031], ["F", "4e", 0.1116, 0.5165, 0.1661], ["F", "4e", 0.1635, 0.5057, 0.639], ["F", "4e", 0.3299, 0.6745, 0.9493], ["F", "4e", 0.4408, 0.0933, 0.7802]], "relaxed_in": "r²SCAN", "starting_structure": "a calculated one from the Alexandria database"}, "values": {"conductivity_W_per_m_K": null}, "ground_state": {"method": "r²SCAN", "program": "our DFT code", "energy_above_hull_meV_per_atom": 24, "magnetic_order": "none"}, "notes_on_the_results": {"notes": ["No conductivity was calculated, since the Boltzmann equation needs every phonon to be real.", "There are imaginary modes at 1 of the 8 wavevectors that were calculated. The lowest calculated mode is 13i cm⁻¹ at q = (1/2, 0, 0). It has 54% of its kinetic energy on Sr, 36% on F and 10% on Mg. So the crystal would probably distort at 0 K, unless zero-point motion prevents it. Heat can make such a structure stable, which harmonic phonons can't show.", "The remaining notes are on the crystal's structure and ground state.", "Another structure of this formula, a measured one (COD 2012071) in space group P2_1, lies 8 meV per atom below the crystal."]}, "run_times": {"this_property": ["Our DFT code, r²SCAN single point, 37 runs (24 atoms, 32 k-points): 26 to 47 s each on 4 vCPUs (Intel Xeon), summing to 20 min.", "Our DFT code, r²SCAN single point, 126 runs (48 atoms, 16 k-points): 13 to 56 s each on 16 vCPUs (Intel Xeon), summing to 51 min.", "Our DFT code, r²SCAN DFPT permittivity and Born charges with their ground state (24 atoms, 32 k-points, further k-points of its own for the field's response): 17 s on 16 vCPUs (Intel Xeon).", "phonopy, phonon spectrum and thermal properties from given force constants (24 atoms): 8 s on 4 vCPUs (AMD EPYC).", "phonopy, phonon density of states from given force constants (24 atoms): 3 s on 4 vCPUs (AMD EPYC).", "Together these used 15 vCPU-hours."]}}